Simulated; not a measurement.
{"step": "Ta(CH2)(CH3)2Cl2* → Ta(CH3)2Cl2* + CH2*", "face": "Al₃Ta(110)", "about": "Part of a network of reactions for the thermal atomic layer deposition of Al3Ta on itself. The slab was cut from the crystal at rev-vdW-DF2's lattice (a = 3.846, c = 8.550 Å), and is 8.1 Å thick, with its lowest 57% of atoms held and Al outermost. In rev-vdW-DF2 it had the lowest surface energy of 23 endings of 9 low-index faces that aren't polar, each in its smallest cell, at chemical potentials midway between those of the film's equilibria with its two neighbouring solids. In rev-vdW-DF2's tests of this slab with Cl, CO and an adatom, a finer k-mesh than the energies' moved an energy of adsorption by up to 0.01 eV (0.7%), a wider cell (where the site was the same) by 0.01 eV (0.6%), and more held layers by 0.04 eV (2.3%), where the percentages are of those energies' mean size.", "method": "Plane-wave PAW DFT in our DFT code. rev-vdW-DF2 made the structures and vibrations, from starts that learned potentials proposed, and r²SCAN+rVV10, optB88-vdW and RPBE are single points on those structures. optB88-vdW is close kin to rev-vdW-DF2, so their agreement shows little, and RPBE has no dispersion, so it binds large fragments too weakly. A star marks what is adsorbed. Each fragment is alone in its cell on a clean face, where a film that grows is crowded and rough. Energies are electronic, with no zero-point energy unless they say so. The slab is Al66Ta18, with its lowest 48 atoms held, in a cell of 1.40 nm² by 25 Å, with a dipole correction. Its k-mesh is 2×2 shifted for structures and 3×3 for energies, which are extrapolated from a Gaussian smearing of 0.2 eV. Each energy had a search for lower electronic states. rev-vdW-DF2's also tested for a magnet, and the other methods have spin only where it found one. Wavenumbers are with the slab held still, so by the reduced mass the stretch of a bond to one of its atoms is too low, by up to about half where that atom is much the lighter. Reactants and products are each at their lowest found, and apart, from runs that aren't among those timed here. Atoms count as bonded within 1.22 times the sum of their covalent radii plus 0.1 Å, and hollows of different stacking aren't told apart.", "search": "The learned potential PET-MAD began 18 scans and 40 guesses with the bonds half made, and refined the lowest, which it also tried at 24 other places. Another learned potential climbed from 32 copies of the lowest tops. DFT tried 4 of the lowest paths, and a lower one may exist. Moves between sites and conformers are taken to be faster than the step. One calculator jumped between all these structures, which is the likely cause of any warning on its trajectory's energy.", "known_errors": ["Against 15 barriers of small molecules on Ru, Rh, Ir and NiAl, derived from measurements (three are those of functionals that match molecular beams, one of them RPBE), the mean absolute error was 0.41 eV (46% of the mean size) in rev-vdW-DF2, 0.50 (55%) in r²SCAN+rVV10, 0.35 (39%) in optB88-vdW and 0.16 (18%) in RPBE. On average rev-vdW-DF2 put the 7 from the gas 0.56 eV (77%) too low, the 5 splittings on the surface 0.29 eV (31%) too low and the 3 recombinations 0.28 eV (22%) too high. In rev-vdW-DF2, 29 differences between them of over 0.2 eV (0.87 on average) were 58% off, and 86% had the right sign. So rev-vdW-DF2 missed our pass mark (0.2 eV and 25%, with differences under 50% off and 85% right in sign). RPBE met it. Trends between faces are barely tested. No measured case had a halogen, a precursor or a large ligand, or was on Mo or a silicide.", "In all 26 whole reactions that were checked against tabulated enthalpies (of metal halides, carbonyls and RuO₄), all four methods put the way from the gaseous precursor to the film too far uphill, by a mean 1.6 to 1.9 eV a molecule (47% to 57% of the mean size). Their spread doesn't show this error, and how it's shared among the steps is unknown.", "A random 162 steps were searched again on PET-MAD alone, about three times as hard and from another seed. In rev-vdW-DF2 its top was over 0.1 eV lower (about 14% of a typical barrier) in 24, and that much higher in 11. Only 10 of the lower ones were converged saddles that lead to the products, and those were at most 0.5 eV lower.", "As a test of the program alone, VASP made r²SCAN+rVV10 single points on the same structures for 1099 steps of smaller fragments without spin. Its barriers differed from our DFT code's by a mean 0.004 eV (0.6% of their mean size), and by at most 0.03."], "outcome": "The top is a saddle that was converged on DFT's forces, with a negative curvature along its mode. DFT relaxations from its two sides gave the structures before and after it. Those could stop at 0.05 eV/Å, so either may be a shelf and no true minimum.", "top_above_the_reactants_eV": {"rev-vdW-DF2": 0.4, "r²SCAN+rVV10": 0.5, "optB88-vdW": 0.39, "RPBE": 0.47, "range": "0.11 eV, 25% of their mean size (0.11 eV without RPBE)"}, "reaction_energy_eV": {"rev-vdW-DF2": -0.58, "r²SCAN+rVV10": -0.48, "optB88-vdW": -0.56, "RPBE": -0.48, "range": "0.10 eV, 19% of their mean size (0.10 eV without RPBE)", "signs": "agree"}, "rates": {"about": "By transition-state theory, at kT/h over the highest in free energy of the top and the two sides, with no tunnelling, diffusion or count of equivalent paths. Where two fragments meet, a constant is per site, and is to be multiplied by both coverages. The adsorbate's atoms vibrate harmonically on a rigid slab, with imaginary modes and those under 50 cm⁻¹ raised to that, which understates the entropy of what is loosely bound.", "°C": [200, 300, 400], "forward": {"rev-vdW-DF2_zero_point_change_to_the_top_eV": 0.01, "rev-vdW-DF2_prefactor_over_the_top_at_300_°C_per_s": "1.1e+12", "log10_rate_constant_per_s": {"rev-vdW-DF2": [7.6, 8.4, 8.9], "r²SCAN+rVV10": [6.6, 7.5, 8.2], "optB88-vdW": [7.7, 8.5, 9.0], "RPBE": [6.9, 7.8, 8.4], "range": [1.1, 1.0, 0.8], "range_without_RPBE": [1.1, 1.0, 0.8]}}, "backward": {"rev-vdW-DF2_zero_point_change_to_the_top_eV": 0.03, "rev-vdW-DF2_prefactor_over_the_top_at_300_°C_per_s": "3.2e+12", "log10_rate_constant_per_s": {"rev-vdW-DF2": [1.7, 3.6, 4.9], "r²SCAN+rVV10": [1.8, 3.6, 4.9], "optB88-vdW": [2.0, 3.8, 5.1], "RPBE": [2.1, 3.9, 5.2], "range": [0.4, 0.3, 0.3], "range_without_RPBE": [0.3, 0.2, 0.2]}}}, "in_rev-vdW-DF2": {"apart": {"Ta(CH2)(CH3)2Cl2*": "Ta to 4 Al and 1 Ta; C to 1 Al (×2); Cl to 1 Al (×2)", "Ta(CH3)2Cl2*": "Ta to 4 Al and 1 Ta; C to 1 Al (×2); Cl to 1 Al (×2)", "CH2*": "C to 2 Al"}, "along_the_path": {"before": {"eV_against_the_top_on_the_structures_mesh": -0.27, "parting_Ta1–C2_Å": 2.4, "bonded": "Ta to 4 Al and 1 Ta; C to 2 Al; C to 1 Al; Cl to 1 Al (×2)"}, "top": {"eV_against_the_top_on_the_structures_mesh": 0.0, "parting_Ta1–C2_Å": 3.45, "bonded": "Ta to 4 Al and 1 Ta; C to 2 Al; C to 1 Al; Cl to 1 Al (×2)"}, "after": {"eV_against_the_top_on_the_structures_mesh": -0.28, "parting_Ta1–C2_Å": 4.28, "bonded": "Ta to 4 Al and 1 Ta; C to 2 Al and 1 Ta; H to 1 Ta; C to 1 Al; Cl to 1 Al (×2)"}}, "at_the_top": {"bonds_to_the_slab_Å": {"Ta1–Al(s)": [2.82, 2.96, 3.1, 3.15], "Ta1–Ta(s)": [2.88], "C2–Al(s)": [1.98, 1.99], "C9–Al(s)": [2.13], "Cl13–Al(s)": [2.33], "Cl14–Al(s)": [2.65]}, "own_bonds_Å": {"Ta1–C5": 2.22, "Ta1–C9": 2.42, "Ta1–Cl13": 2.56, "Ta1–Cl14": 2.4}, "bader_charge_e": -2.57, "bader_charges_e": {"Ta1": 1.32, "C2": -1.4, "C5": -0.4, "C9": -0.73, "Cl13": -0.76, "Cl14": -0.67}, "work_function_eV": {"clean": 4.01, "with_it": 4.28}, "d_band_centre_of_the_bonded_atoms_when_clean_eV": 0.47, "largest_move_of_a_slab_atom_Å": 0.15, "wavenumbers_cm-1": "43i 41 67 95 98 117 128 139 186 199 217 247 277 289 340 363 389 425 452 514 553 559 612 669 692 704 749 1163 1223 1296 1359 1378 1389 1412 2855 2874 2943 2955 2987 3015 3037 3044", "structure_Å": "Ta1 0.00 0.00 1.67; C2 -2.74 -2.09 1.53; H3 -2.68 -2.92 2.26; H4 -2.88 -1.13 2.03; C5 -1.11 -0.44 3.53; H6 -2.10 0.01 3.69; H7 -1.19 -1.52 3.74; H8 -0.44 -0.01 4.30; C9 -1.16 2.04 2.27; H10 -1.08 3.11 1.98; H11 -0.42 1.97 3.08; H12 -2.16 1.90 2.72; Cl13 1.21 -2.12 2.42; Cl14 2.03 1.05 2.43; Ta(s) 0.01 -0.18 -1.20; Al(s) -1.33 1.97 0.15; Al(s) 1.42 -2.34 0.11; Al(s) 1.45 1.99 0.02; Al(s) -1.36 -2.31 0.11; Al(s) -4.13 -2.32 0.13"}}, "run_times": ["a search for a fragment's poses with the learned potential PET-MAD (98 atoms): 908 s on 16 vCPUs (AMD EPYC).", "a search for a step's saddles with the learned potential PET-MAD (98 atoms): 1,289 s on 16 vCPUs (Intel Xeon).", "rev-vdW-DF2 search for a saddle and its ends in our DFT code, with the learned potential PET-MAD choosing the steps, 2 runs (98 atoms): 496 to 2,184 s each on 16 vCPUs (AMD EPYC).", "rev-vdW-DF2 relaxation of a slab in our DFT code (84 atoms): 35 s on 16 vCPUs (AMD EPYC).", "rev-vdW-DF2 single point on a slab in our DFT code, with a search for lower electronic states, 3 runs (84 to 98 atoms): 18 to 1,276 s each on 16 vCPUs (AMD EPYC, Intel Xeon).", "r²SCAN+rVV10 single point on a slab in our DFT code, with a search for lower electronic states, 2 runs (84 to 98 atoms): 126 to 446 s each on 16 vCPUs (AMD EPYC, Intel Xeon).", "optB88-vdW single point on a slab in our DFT code, with a search for lower electronic states, 2 runs (84 to 98 atoms): 29 to 238 s each on 16 vCPUs (AMD EPYC, Intel Xeon).", "RPBE single point on a slab in our DFT code, with a search for lower electronic states, 2 runs (84 to 98 atoms): 28 to 35 s each on 16 vCPUs (AMD EPYC).", "searches for saddles and their ends with a learned potential, and not DFT (98 atoms): 48 s on one shared H100.", "rev-vdW-DF2 force constants of an adsorbate by finite differences in our DFT code, 3 runs (98 atoms): 790 to 1,270 s each on 16 vCPUs (AMD EPYC)."]}